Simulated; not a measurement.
{"formula": "K2NiI4", "space_group": "P-1", "property": "electric field gradients and quadrupole couplings", "method": {"name": "r²SCAN+U+rVV10 (U = 2.4 eV on Ni)", "program": "our DFT code", "known_error": "In our tests on 74 crystals, none a known magnet or with a U, 83 quadrupole couplings lay typically 10% from the measured ones, but small ones can be far off, and in four salts with nearly degenerate d orbitals Fe's Mössbauer splittings were mostly 1.6 to 3 times too large."}, "notes": ["The gradients are for atoms at rest. Vzz is the tensor's principal value of largest size. A coupling is the size of eQVzz/h, for the isotope's tabulated quadrupole moment Q (Stone, IAEA, INDC(NDS)-0833, 2021). A site's number counts its element's sites in the structure's order.", "Spin–orbit coupling is left out, which can move the gradients at and beside I. In our tests it moved some heavy elements' by next to nothing, and Bi's in Bi₂Se₃ by over half.", "The gradient at Ni is less sure than the known error says. In our repeats of gradients over 0.3 × 10²¹ V/m² that passed our other checks, our DFT code's and VASP's sizes differed by over a quarter at 17 of 48 sites of Ni and 12 of 44 of Ir, against 4% of all others.", "The gradients are those of the magnetic state, whose order, uneven filling of the orbitals or slight distortion can give a site a gradient or an asymmetry that the structure's symmetry forbids. Where it makes a site's atoms differ, the largest is given. An NQR line leaves out the hyperfine field of that order, which would split it.", "The remaining notes are on the crystal's structure and ground state.", "In our tests on five chlorides and bromides, the gap in r²SCAN with a U was up to 1.5 eV too narrow.", "With spin–orbit coupling a gap in r²SCAN+U+rVV10 is usually too narrow, so it needn't be nearer the real one than the gap without.", "r²SCAN+U+rVV10 can choose the wrong magnetic order, or give one to a crystal that really has none."], "caution": "The crystal's structure or ground state is in some doubt; see the notes after the results.", "structure": {"cell": {"a": 7.564, "b": 7.89, "c": 9.696, "alpha": 89.96, "beta": 70.99, "gamma": 89.54}, "sites": [["K", "2i", 0.2176, 0.2325, 0.4462], ["K", "2i", 0.2541, 0.2641, 0.9352], ["Ni", "2i", 0.2368, 0.7494, 0.6942], ["I", "2i", 0.0014, 0.0001, 0.7668], ["I", "2i", 0.0039, 0.4999, 0.7473], ["I", "2i", 0.3965, 0.7622, 0.4143], ["I", "2i", 0.4083, 0.7349, 0.8852]], "relaxed_in": "r²SCAN+U+rVV10 (U = 2.4 eV on Ni)", "starting_structure": "a guess, made by putting other elements into another crystal's structure, and relaxing or resizing it with learned potentials"}, "values": {"sites": {"K1": {"Vzz_1e21_V_per_m2": -0.81, "asymmetry": 0.35, "isotope": "39K", "quadrupole_coupling_size_MHz": 1.18, "highest_NQR_line_MHz": 0.602}, "K2": {"Vzz_1e21_V_per_m2": -0.56, "asymmetry": 0.58, "isotope": "39K", "quadrupole_coupling_size_MHz": 0.82, "highest_NQR_line_MHz": 0.432}, "Ni": {"Vzz_1e21_V_per_m2": 3.35, "asymmetry": 0.3, "isotope": "61Ni", "quadrupole_coupling_size_MHz": 13.1, "highest_NQR_line_MHz": 6.67}, "I1": {"Vzz_1e21_V_per_m2": 29.9, "asymmetry": 0.1, "Vzz_axis": "towards a neighbouring Ni", "isotope": "127I", "quadrupole_coupling_size_MHz": 497, "highest_NQR_line_MHz": 149}, "I2": {"Vzz_1e21_V_per_m2": 29.8, "asymmetry": 0.06, "Vzz_axis": "towards a neighbouring Ni", "isotope": "127I", "quadrupole_coupling_size_MHz": 496, "highest_NQR_line_MHz": 149}, "I3": {"Vzz_1e21_V_per_m2": 26.1, "asymmetry": 0.16, "Vzz_axis": "towards a neighbouring Ni", "isotope": "127I", "quadrupole_coupling_size_MHz": 435, "highest_NQR_line_MHz": 130}, "I4": {"Vzz_1e21_V_per_m2": 25.7, "asymmetry": 0.08, "Vzz_axis": "towards a neighbouring Ni", "isotope": "127I", "quadrupole_coupling_size_MHz": 427, "highest_NQR_line_MHz": 128}}}, "ground_state": {"method": "r²SCAN+U+rVV10", "program": "our DFT code", "energy_above_hull_meV_per_atom": 50, "magnetic_order": "antiferromagnetic"}, "notes_on_the_results": {"notes": ["By Löwdin's projections, I1's p orbital along the axis of Vzz holds 1.72 electrons, and the two across it 1.93 each on average; I2's p orbital along the axis of Vzz holds 1.72 electrons, and the two across it 1.93 each on average; I3's p orbital along the axis of Vzz holds 1.76 electrons, and the two across it 1.93 each on average. These counts move charge from anions to cations, so they compare only between sites with like neighbours, and to about 0.03 electron. In our tests such counts followed large changes of a gradient, but not always those of about 10%.", "The remaining notes are on the crystal's structure and ground state.", "The crystal's relaxation began in space group P2_1/m with 14 atoms in the primitive cell, and didn't keep that symmetry.", "The electrons with a U may settle in several states, and this is the lowest that a search found in this cell.", "The ground state's band edges weren't searched for again with spin–orbit coupling, so its gap with that may be too wide."]}, "run_times": {"this_property": ["Our DFT code, r²SCAN+U+rVV10 single point with electric field gradients (28 atoms, 36 k-points, spin-polarised): 2.4 min on 16 vCPUs (Intel Xeon).", "Our DFT code, r²SCAN+U+rVV10 single point (28 atoms, 36 k-points, spin-polarised): 2.8 min on 16 vCPUs (Intel Xeon).", "Together these used 82 vCPU-minutes."]}}